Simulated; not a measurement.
{"formula": "Li3Tl2Br5", "space_group": "C2/m", "property": "refractive index and optical absorption", "method": {"name": "r²SCAN+rVV10 by independent particles, moved to HSE06's gap, without excitons, local fields, phonons or spin–orbit coupling", "program": "dft", "known_error": "In our tests on 54 crystals with direct gaps over 1.2 eV, it missed the refractive index measured below the gap by 3% on average, while Abbe numbers were about a quarter too high, and absorption near the edge was often only half the measured."}, "notes": ["If p, d or f levels of Tl form a band edge, spin–orbit coupling mixes them, which can shrink the spread between polarisations.", "The onsets share the error of HSE06's gap. In our tests on ten halides of Tl or Pb, HSE06 without spin–orbit coupling missed the measured gap by 0.3 eV on average, either way.", "In our tests on five halides of Tl or Pb, HSE06's gap with the coupling was 0.4 to 1.0 eV narrower than the measured one.", "Coordinates of k are in the reciprocal axes of the conventional cell.", "The remaining notes are on the crystal's structure and ground state.", "Without spin–orbit coupling, the gap in r²SCAN+rVV10 of a halide of Tl or Pb is typically about 10% too narrow.", "With spin–orbit coupling a gap in r²SCAN+rVV10 is usually too narrow, so it needn't be nearer the real one than the gap without."], "caution": "Some of these results are doubtful; see the notes after them.", "structure": {"cell": {"a": 14.491, "b": 4.178, "c": 10.02, "beta": 117.59}, "sites": [["Li", "2a", 0, 0, 0], ["Li", "4i", 0.4365, 0, 0.6912], ["Tl", "4i", 0.1811, 0, 0.7422], ["Br", "2d", 0, 0.5, 0.5], ["Br", "4i", 0.1533, 0, 0.3021], ["Br", "4i", 0.3969, 0, 0.0651]], "relaxed_in": "r²SCAN+rVV10", "starting_structure": "a calculated one, made by putting other elements into a structure from the Materials Project or the Crystallography Open Database and relaxing it with the learned potential PET-OMat"}, "values": {"refractive_index_at_long_wavelengths": 1.99, "electronic_permittivity": 3.94, "refractive_index_at_589_nm": 2.05, "refractive_index_at_589_nm_by_polarisation": {"along c": 2.03, "along b": 2.05, "perpendicular to the bc plane": 2.08}, "birefringence_at_long_wavelengths": 0.036, "birefringence_at_589_nm": 0.042, "abbe_number": 21, "onset_of_direct_absorption_at_1_per_μm_eV": 4.29, "onset_above_band_gap_eV": 0.4, "onset_of_direct_absorption_at_10_per_μm_eV": 4.69, "direct_absorption_at_589_nm_per_μm": 0, "efficiency_of_an_ideal_solar_cell_0.5_μm_thick_by_direct_absorption_percent": 0.0}, "ground_state": {"method": "r²SCAN+rVV10", "program": "dft", "energy_above_hull_meV_per_atom": 18, "magnetic_order": "none"}, "notes_on_the_results": {"notes": ["Every transition is moved up by 0.42 eV, which makes the least direct gap 4.22 eV, as in HSE06. The band gap in HSE06 is 3.89 eV, and without phonons nothing is absorbed between the two.", "The transition across r²SCAN+rVV10's least direct gap, at the zone-boundary point k = (1, 0, 0), is allowed: its Kane energy 2|p|²/m is 2.82 eV, as a mean over polarisations.", "Some polarisation reaches 1 per μm at 4.23 eV, and at 4.68 eV all of them do, a spread of 0.45 eV. The first polarisation lies perpendicular to the bc plane and the last along c, 86° apart.", "Up to 11 eV, the mean ε₂, smoothed by 0.1 eV, has peaks of 7.9 at 6.0 eV and 4.7 at 9.9 eV.", "Spin–orbit coupling, which is left out, narrows the least direct gap by 0.32 eV, and may move the onsets by as much."]}, "run_times": {"this_property": ["HSE06 single point with band energies (10 atoms, 24 k-points, bands at 4 k-points): 11 s on 16 vCPUs (Intel Xeon).", "r²SCAN+rVV10 single point with independent-particle optics (10 atoms, 81 k-points, 84 bands, k·p interpolation between the k-points): 59 s on 4 vCPUs (Intel Xeon).", "r²SCAN+rVV10 single point with independent-particle optics (10 atoms, 81 k-points, 1 k-point for the optics, 25 empty bands): 32 s on 4 vCPUs (Intel Xeon).", "Together these used 9.0 vCPU-minutes."]}}